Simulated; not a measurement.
{"formula": "Ni2IrZn3", "space_group": "P-3m1", "property": "Bader charges", "method": {"name": "r²SCAN, with Bader's analysis of the density", "program": "our DFT code", "known_error": "In our tests on over 100 crystals, our DFT code's and VASP's mean charges of an element differed by 0.01 e in the median, and by about 0.3 e at most, in perchlorates, where our DFT code's match a calculation with all the electrons."}, "notes": ["Sites are numbered by element in the order of the structure's list, and are given only where an element's atoms differ by 0.05 e or more.", "A Bader charge is not an oxidation state: in a salt it's usually smaller, and in an alloy it also counts how the atoms share the space.", "Our own script averages the atoms' charges, and gives any maximum of the density on a bond between two like atoms of a non-metal or metalloid to those atoms.", "Electrons between the atoms, as in an electride, count as an atom's unless the density has a maximum there.", "The values leave out spin–orbit coupling."], "values": {"mean_charges_e": {"Ni": -0.11, "Ir": -0.95, "Zn": 0.39}, "charges_of_unlike_sites_e": {"Ni1": -0.24, "Ni2": 0.0, "Ni3": -0.1, "Zn1": 0.41, "Zn2": 0.46, "Zn3": 0.3}, "mean_basin_volumes_Å3": {"Ni": 11.9, "Ir": 18.4, "Zn": 10.6}}, "structure": {"cell": {"a": 4.116, "c": 10.083}, "sites": [["Ni", "1a", 0, 0, 0], ["Ni", "1b", 0, 0, 0.5], ["Ni", "2d", "1/3", "2/3", 0.1647], ["Ir", "2d", "1/3", "2/3", 0.671], ["Zn", "2c", 0, 0, 0.2432], ["Zn", "2d", "1/3", "2/3", 0.4177], ["Zn", "2d", "1/3", "2/3", 0.9225]], "relaxed_in": "r²SCAN", "starting_structure": "a calculated one from the Alexandria database"}, "ground_state": {"method": "r²SCAN", "program": "our DFT code", "energy_above_hull_meV_per_atom": 9, "magnetic_order": "none"}, "run_times": {"this_property": ["Our DFT code, r²SCAN single point with Bader charges (12 atoms, 576 k-points): 39 s on 4 vCPUs (AMD EPYC)."]}}